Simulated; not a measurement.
{"formula": "Ba3MoO6", "space_group": "P2_1/c", "property": "refractive index and optical absorption", "method": {"name": "r²SCAN by independent particles, moved to HSE06's gap, without excitons, local fields, phonons or spin–orbit coupling", "program": "dft", "known_error": "In our tests on 54 crystals with direct gaps over 1.2 eV, it missed the refractive index measured below the gap by 3% on average, while Abbe numbers were about a quarter too high, and absorption near the edge was often only half the measured."}, "notes": ["The onsets share the error of HSE06's gap. In our tests on 25 oxides of early transition metals to which it gave 2 to 4 eV, HSE06 missed the measured gap, mostly an edge of absorption, by 0.4 eV on average, and was usually too wide.", "The remaining notes are on the crystal's structure and ground state.", "The gap in r²SCAN is typically 20 to 30% too narrow, by our tests."], "structure": {"cell": {"a": 6.138, "b": 6.291, "c": 10.621, "beta": 124.56}, "sites": [["Ba", "2a", 0, 0, 0], ["Ba", "4e", 0.259, 0.0399, 0.7477], ["Mo", "2d", 0.5, 0, 0.5], ["O", "4e", 0.2007, 0.0384, 0.2911], ["O", "4e", 0.2896, 0.6749, 0.0413], ["O", "4e", 0.3901, 0.251, 0.0583]], "relaxed_in": "r²SCAN", "starting_structure": "a calculated one from the Alexandria database"}, "values": {"refractive_index_at_long_wavelengths": 2.12, "electronic_permittivity": 4.49, "refractive_index_at_589_nm": 2.2, "refractive_index_at_589_nm_by_polarisation": {"at 51° from c": 2.19, "along b": 2.2, "at 16° from a": 2.21}, "birefringence_at_long_wavelengths": 0.015, "birefringence_at_589_nm": 0.016, "abbe_number": 18, "onset_of_direct_absorption_at_1_per_μm_eV": 3.9, "onset_above_band_gap_eV": 0.38, "onset_of_direct_absorption_at_10_per_μm_eV": 4.21, "direct_absorption_at_589_nm_per_μm": 0, "efficiency_of_an_ideal_solar_cell_0.5_μm_thick_by_direct_absorption_percent": 0.2}, "ground_state": {"method": "r²SCAN", "program": "dft", "energy_above_hull_meV_per_atom": 23, "magnetic_order": "none"}, "notes_on_the_results": {"notes": ["Every transition is moved up by 0.98 eV, which makes the least direct gap 3.65 eV, as in HSE06. The band gap in HSE06 is 3.52 eV, and without phonons nothing is absorbed between the two.", "The transition across r²SCAN's least direct gap, at Γ, is forbidden or nearly so: its Kane energy 2|p|²/m is under 0.01 eV. The first transition at that point whose mean Kane energy is 1 eV or more lies 0.92 eV higher.", "The polarisations' onsets lie close together: their spread, from where one reaches 1 per μm to where all do, is 0.08 eV.", "Up to 11 eV, the mean ε₂, smoothed, has peaks of 8.2 at 5.0 eV, 2.4 at 6.2 eV and 5.4 at 8.6 eV."]}, "run_times": {"this_property": ["HSE06 single point with band energies (20 atoms, 36 k-points, bands at 6 k-points): 33 s on 16 vCPUs (AMD EPYC).", "r²SCAN single point with independent-particle optics, 2 runs (20 atoms, 60 k-points): 37 s (1 k-point for the optics, 74 empty bands) and 16 min (109 empty bands) on 4 vCPUs (AMD EPYC).", "Together these used 76 vCPU-minutes."]}}